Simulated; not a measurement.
{"formula": "AgBi2Se3F", "space_group": "P2_1/m", "property": "orbital make-up of the electronic states", "method": {"name": "r²SCAN, with Löwdin's projections of the states", "program": "our DFT code", "known_error": "In our tests on 61 crystals, our DFT code and VASP agreed within 0.05 eV on a centre and 1 point on a share nine times in ten, but another choice of orbitals often changes a share by 10 to 60% of itself, and typically moves a centre by 0.1 eV, or by 0.3 for an early metal's d and 0.7 for a metal's p."}, "notes": ["Our DFT code projects the states on free atoms' orbitals, made orthogonal by Löwdin's method, and our own script averages over energy, so counts and shares are approximate.", "A shell's centre is the mean energy of the middle 80% of its filled states, over all its element's atoms, and its marks are the means around their 10% and 90% points. Its count includes its share of the bonds, so a formally empty shell has one too.", "What a shell has below the lowest energy that is counted, as in the 2s bands of N, O and F, is left out, so its count can be short.", "Energies are from the valence-band top, and states are counted down to −12 eV, or −17 for Bi 6s. A shell may have gaps between its marks, so its centre is a mean and needn't be a level. Weight in a distant band can pull a mark far out, and the centre too.", "The shares of the highest filled and the lowest empty state are means over any states that are degenerate with them. Those within 0.3 eV can differ, since a flatter band nearby can outweigh that state.", "The rest of the states lies in shells that aren't named, such as most elements' outer s, or in no orbital, as between the atoms. Most metals' empty p shells aren't projected on, so their neighbours' counts and shares take in part of that weight.", "These states are calculated without spin–orbit coupling, which would split Bi 6p and Se 4p, and could mix or swap the make-up of the band edges.", "The remaining notes are on the crystal's structure and ground state.", "The ground state's two gaps alone don't show whether spin–orbit coupling has inverted the bands.", "r²SCAN puts Cu's and Ag's filled d levels too high, so such a compound's gap is typically 0.6 to 1.1 eV too narrow, and can close.", "With spin–orbit coupling a gap in r²SCAN is usually too narrow, unless the bands are inverted, so it needn't be nearer the real one than the gap without."], "caution": "The crystal's structure or ground state is in some doubt; see the notes after the results.", "values": {"filled_shells": {"Ag 4d": {"electrons_per_atom": 9.9, "centre_eV": -3.47, "lower_mark_eV": -4.3, "upper_mark_eV": -2.0}, "Bi 6s": {"electrons_per_atom": 2.0, "centre_eV": -10.38, "lower_mark_eV": -13.4, "upper_mark_eV": -3.6}, "Bi 6p": {"electrons_per_atom": 1.8, "centre_eV": -3.62, "lower_mark_eV": -5.8, "upper_mark_eV": -1.5}, "Se 4p": {"electrons_per_atom": 4.6, "centre_eV": -2.44, "lower_mark_eV": -4.8, "upper_mark_eV": -0.6}, "F 2p": {"electrons_per_atom": 5.6, "centre_eV": -5.1, "lower_mark_eV": -6.5, "upper_mark_eV": -3.5}}, "shares_within_0.3_eV_of_the_valence_band_top_percent": {"Se 4p": 74, "Ag 4d": 14, "Bi 6s": 6, "Bi 6p": 3, "F 2p": 1, "the rest": 3}, "shares_within_0.3_eV_of_the_conduction_band_bottom_percent": {"Bi 6p": 62, "Se 4p": 12, "F 2p": 1, "Ag 4d": 1, "the rest": 24}, "shares_of_the_highest_filled_state_percent": {"Se 4p": 73, "Ag 4d": 14, "Bi 6s": 8, "Bi 6p": 2, "F 2p": 1, "the rest": 2}, "shares_of_the_lowest_empty_state_percent": {"Bi 6p": 67, "Se 4p": 5, "Ag 4d": 1, "F 2p": 1, "the rest": 26}}, "structure": {"cell": {"a": 6.891, "b": 4.184, "c": 12.413, "beta": 104.92}, "sites": [["Ag", "2e", -0.0389, 0.25, 0.3668], ["Bi", "2e", 0.2254, 0.25, 0.9384], ["Bi", "2e", 0.4481, 0.25, 0.3461], ["Se", "2e", 0.0752, 0.25, 0.1481], ["Se", "2e", 0.3115, 0.25, 0.7233], ["Se", "2e", 0.7596, 0.25, 0.5522], ["F", "2e", 0.609, 0.25, 1.0165]], "relaxed_in": "r²SCAN", "starting_structure": "a calculated one from the Open Quantum Materials Database"}, "ground_state": {"method": "r²SCAN", "program": "our DFT code", "energy_above_hull_meV_per_atom": 56, "magnetic_order": "none"}, "notes_on_the_results": {"notes": ["The remaining notes are on the crystal's structure and ground state.", "The crystal's relaxation moved far from the starting structure."]}, "run_times": {"this_property": ["Our DFT code, r²SCAN single point with density of states (14 atoms, 105 k-points, 585-point k-mesh for the density of states): 43 s on 16 vCPUs (AMD EPYC)."]}}